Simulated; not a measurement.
{"formula": "TiO2", "space_group": "P2_1/c", "property": "band gap", "method": {"name": "HSE06, without phonons or spin–orbit coupling, but for the values that name the coupling", "program": "dft", "known_error": "In our tests on 25 oxides of early transition metals to which it gave 2 to 4 eV, HSE06 missed the measured gap, mostly an edge of absorption, by 0.4 eV on average, and was usually too wide."}, "notes": ["HSE06's band edges were sought on its k-mesh, at points where the ground state's bands lie at or near their edges, and where its own levels pointed to a narrower gap. So a place that symmetry doesn't fix is usually taken from those bands, and is only rough.", "Coordinates of k are in the reciprocal axes of the conventional cell."], "values": {"band_gap_eV": 3.84, "gap_type": "indirect", "valence_top_at": "Γ", "conduction_bottom_at": "zone-boundary point k = (0.5, 0, 0)", "least_direct_gap_eV": 3.92, "least_direct_gap_at": "near k = (0.43, 0, 0.14)", "band_gap_with_spin_orbit_eV": 3.84}, "measured": ["Measured on TiO2 (phase not stated): band gap 3.03 eV (300 K).", "Measured on TiO2 (phase not stated): band gap 3.0 eV (298 K).", "Measured on TiO2 (anatase, I41/amd): band gap 3.2 eV.", "Measured on TiO2 (anatase, I41/amd): smallest direct gap 3.98 eV (experiment quoted from earlier work).", "Measured on TiO2 (anatase, I41/amd): smallest direct gap 3.5 eV."], "structure": {"cell": {"a": 4.804, "b": 4.867, "c": 5.04, "beta": 99.88}, "sites": [["Ti", "4e", 0.223, 0.0545, 0.2855], ["O", "4e", 0.0537, 0.742, 0.5366], ["O", "4e", 0.4365, 0.1776, 0.6478]], "relaxed_in": "r²SCAN", "starting_structure": "a calculated one from the Materials Project"}, "ground_state": {"method": "r²SCAN", "program": "dft", "energy_above_hull_meV_per_atom": 41, "band_gap_eV": 2.7, "magnetic_order": "none"}, "notes_on_the_results": {"notes": ["Spin–orbit coupling doesn't change the gap in r²SCAN on this structure, and so is taken not to change HSE06's.", "The remaining notes are on the crystal's structure and ground state.", "The crystal lies 41 meV per atom above another structure of this formula, a measured one (COD 7206075) in space group I4_1/amd."]}, "run_times": {"this_property": ["HSE06 single point with band energies (12 atoms, 90 k-points, bands at 5 k-points): 38 s on 16 vCPUs (AMD EPYC).", "r²SCAN+SOC single point with band energies (12 atoms, 90 k-points, with a search for the band edges): 49 s on 16 vCPUs (AMD EPYC).", "Together these used 23 vCPU-minutes.", "Of these, the runs added for a study of the band edges with spin–orbit coupling used 13 vCPU-minutes."]}}